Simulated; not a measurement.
{"formula": "NbMn2", "space_group": "P6_3/mmc", "property": "relaxed structure and ground state", "method": {"name": "revPBE+D3", "program": "dft", "in_general": "The crystal is relaxed with density functional theory in a plane-wave PAW code, using revPBE+D3, with spin. That is revPBE, a GGA functional, with the D3(BJ) correction for dispersion forces. DFT starts from a learned potential's guess (PET-MAD or PET-OMat) where that lies near the starting structure, and from the starting structure too where the guess goes far. A few collinear magnetic orders are tried wherever a moment survives, and the relaxation keeps the starting symmetry unless such an order lowers it. All this is at 0 K, for perfectly ordered crystals, without zero-point energy, spin–orbit coupling or a Hubbard U."}, "values": {"volume_Å3_per_atom": 12.75, "density_g_per_cm3": 8.8, "formation_energy_eV_per_atom": -0.186, "band_gap_eV": 0.0, "magnetic_order": "antiferromagnetic", "net_spin_moment_μB_per_formula_unit": 0.0, "largest_atomic_spin_moment_μB": 0.77}, "structure": {"cell": {"a": 4.755, "c": 7.814}, "sites": [["Nb", "4f", "1/3", "2/3", 0.0632], ["Mn", "2a", 0, 0, 0], ["Mn", "6h", 0.8286, 0.6572, 0.25]], "relaxed_in": "revPBE+D3", "starting_structure": "a calculated one from the Materials Project", "before_relaxation": {"space_group": "P6_3/mmc", "cell": {"a": 5.088, "c": 7.937}, "sites": [["Nb", "4f", "1/3", "2/3", 0.0601], ["Mn", "2a", 0, 0, 0], ["Mn", "6h", 0.8302, 0.6604, 0.25]]}}, "notes_on_the_results": {"notes": ["Relaxed NbMn₂: space group P6_3/mmc, 12 atoms in the primitive cell, 12.75 Å³ per atom, 8.80 g/cm³", "Neighbours: Nb has 12 Mn at 2.79 Å and 4 Nb at 2.92 Å. Mn1 has 6 Mn at 2.41 Å and 6 Nb at 2.79 Å [icosahedron]. Mn2 has 6 Mn (2 at 2.31, 2 at 2.41 and 2 at 2.44 Å) and 6 Nb at 2.79 Å [icosahedron].", "Formation energy: −0.186 eV per atom, from bcc Nb (space group Im-3m) and antiferromagnetic γ-Mn (space group I4/mmm, not its usual form).", "Magnetism: antiferromagnetic, with no net moment. Spins are parallel out to 3.91 Å, and opposed in half of the Mn1–Mn2 pairs at 4.10 Å and in all of the Mn2–Mn2 pairs at 4.12 Å. That leaves out the Mn atoms with smaller moments. The moments within atomic spheres, whose radii are about 0.4 of each atom's shortest bond and so grow with it, are Mn1 ±0.77; Mn2 ±0.60 and ±0.39 μB. DFT often gives a metal weak moments that the real one lacks, so these may not be real.", "This is the lowest state found from 33 collinear starts. On the structure relaxed from parallel spins, rougher runs with fewer k-points give the states these energies in meV per magnetic atom, by the share of Mn2–Mn2 pairs that are opposed: this order (2/3 at 2.31 Å), −3.3; no moments, 0. With each relaxed and with the full k-points, this state lies 5.2 meV per magnetic atom below the state without moments. The atoms that count as magnetic here are 3/4 of the Mn.", "This order strains the crystal by up to 0.3% and shifts atoms by up to 0.01 Å, which is averaged out in the structure above.", "Band gap (revPBE+D3): none, so it is a metal. The density of states at the Fermi level, averaged over about 0.1 eV, is 1.27 per eV per atom."]}, "run_times": {"this_calculation": ["revPBE+D3 single point, 25 runs (12 atoms): from 9 s (756 k-points) to 1.9 min (320 k-points, spin-polarised, light settings) on 4 vCPUs, summing to 19 min.", "revPBE+D3 single point, 13 runs (spin-polarised): from 17 s (24 atoms, 160 k-points, light settings) to 1.8 min (12 atoms, 320 k-points, light settings) on 16 vCPUs, summing to 8.5 min.", "revPBE+D3 relaxation, 8 runs (spin-polarised): from 11 s (12 atoms, 320 k-points, 6 steps) to 38 s (24 atoms, 128 k-points, 7 steps) on 16 vCPUs, summing to 2.9 min.", "revPBE+D3 single point (24 atoms, 160 k-points, spin-polarised, light settings): 29 s on 16 vCPUs (Intel Xeon).", "revPBE+D3 single point with band energies (24 atoms, 378 k-points, bands at 158 k-points, spin-polarised): 82 s on 16 vCPUs (Intel Xeon).", "s-dftd3, D3 dispersion energies at several volumes (12 atoms): 1 s on 4 vCPUs (AMD EPYC).", "Together these used 4.8 vCPU-hours."]}}